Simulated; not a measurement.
{"formula": "CeU4O10", "space_group": "R-3m", "property": "plasma frequency and Fermi velocity", "method": {"name": "r²SCAN+U (U = 1 eV on Ce and 1 eV on uranium)", "program": "The DFT code and BoltzTraP2 26.3.1", "known_error": "In our tests on 28 metals, its plasma frequencies missed the measured ones by 13% in the median and were mostly too high, most of all in the magnets Fe and FeSn, at 1.7 and 2.6 times the measured."}, "notes": ["BoltzTraP2 interpolated the bands from 757 irreducible k-points. The sums over the Fermi surface are at 300 K, without spin–orbit coupling, averaged over magnetic domains. The plasma frequency is Drude's, unscreened. All electrons are taken to have one mean free path λ, which isn't calculated. Correlations that make electrons heavier are left out.", "In reality an actinide's 5f bands are much changed by spin–orbit coupling and by correlation, which are left out, so these figures are only a rough guide wherever those bands reach the Fermi level.", "These figures depend on the U, and this method can leave a real Mott insulator metallic.", "These are the figures of the magnetic order that is given, and can change much with that order.", "Where Ce's 4f states lie at the Fermi level, their correlation can make the real velocity and plasma frequency far lower.", "The remaining notes are on the crystal's structure and ground state.", "The ground state's moments on uranium are the spins alone, without the orbital moments that spin–orbit coupling brings. The real moments on uranium, and their order, may be quite different, or they may vanish.", "r²SCAN+U can choose the wrong magnetic order, or give one to a crystal that really has none."], "caution": "Some of these results are doubtful; see the notes after them.", "values": {"plasma_frequency_eV": 0.81, "rms_fermi_velocity_1e5_m_per_s": 0.8, "resistivity_times_mean_free_path_1e-16_ohm_m2": 95.8, "lowest_plasma_frequency_eV": 0.16, "highest_plasma_frequency_eV": 0.99, "resistivity_times_mean_free_path_along_best_axis_1e-16_ohm_m2": 65.2, "resistivity_times_mean_free_path_along_worst_axis_1e-16_ohm_m2": null, "spin_polarisation_of_current_percent": 100}, "structure": {"cell": {"a": 3.901, "c": 46.688}, "sites": [["Ce", "3a", 0, 0, 0], ["U", "6c", 0, 0, 0.2], ["U", "6c", 0, 0, 0.4001], ["O", "6c", 0, 0, 0.0526], ["O", "6c", 0, 0, 0.1503], ["O", "6c", 0, 0, 0.2491], ["O", "6c", 0, 0, 0.3524], ["O", "6c", 0, 0, 0.4501]], "relaxed_in": "r²SCAN+U (U = 1 eV on Ce and 1 eV on uranium)", "starting_structure": "a calculated one from the Alexandria database"}, "ground_state": {"method": "r²SCAN+U", "program": "dft", "energy_above_hull_meV_per_atom": 13, "magnetic_order": "ferromagnetic", "kind_of_order_is_decided_in_this_method": false}, "notes_on_the_results": {"notes": ["The plasma frequency is 0.99 eV in the ab plane and 0.16 along c, with a root mean square of 0.81.", "The resistivity times λ is 65.2 × 10⁻¹⁶ Ω m² in the ab plane and 1500 along c, with a harmonic mean of 95.8. A product of over 999 isn't given as a value, since it is only rough, and the k-mesh's noise can make it far too low.", "The mean plasma frequency is 0.81 eV for the majority spin and 0.00 eV for the minority spin, which add in squares. In these sums the two spins have 0.54 and 0.00 states per eV and atom. With one relaxation time, the current's spin polarisation is 100%, in favour of the majority spin.", "A plasma frequency under 0.2 eV may be mostly the k-mesh's noise.", "The remaining notes are on the crystal's structure and ground state.", "The magnetic order is undecided, since the lowest states are too close to rank with confidence.", "An order of the f orbitals strains the crystal by up to 0.2% and shifts atoms by up to 0.04 Å, which is averaged out in the structure that is given.", "The ground state's Fermi level lies about 0.6 eV below a gap of about 0.4 eV, with 1 hole between them for every 15 atoms.", "The crystal comes out as a metal with its U, which suits insulators: a U favours moments, and an order of charges or orbitals that would open a gap can be missed."]}, "run_times": {"this_property": ["r²SCAN+U single point with band energies, 6 runs (15 atoms, 768 k-points, spin-polarised): from 9.8 min (bands at 307 k-points) to 18 min (bands at 320 k-points) on 16 vCPUs, summing to 88 min.", "BoltzTraP2, band interpolation and Boltzmann transport, 3 runs (15 atoms, 7 bands): from 4 s (112 irreducible k-points) to 6 s (757 irreducible k-points) on 4 vCPUs (AMD EPYC), summing to 15 s.", "Together these used 23 vCPU-hours."]}}